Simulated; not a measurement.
{"formula": "LaIrAl2", "space_group": "Cmcm", "property": "plasma frequency and Fermi velocity", "method": {"name": "r²SCAN", "program": "The DFT code and BoltzTraP2 26.3.1", "known_error": "In our tests on 28 metals, its plasma frequencies missed the measured ones by 13% in the median and were mostly too high, most of all in the magnets Fe and FeSn, at 1.7 and 2.6 times the measured."}, "notes": ["BoltzTraP2 interpolated the bands from 3860 irreducible k-points. The sums over the Fermi surface are at 300 K, without spin–orbit coupling. The plasma frequency is Drude's, unscreened. All electrons are taken to have one mean free path λ, which isn't calculated. Correlations that make electrons heavier are left out."], "structure": {"cell": {"a": 4.236, "b": 10.854, "c": 7.287}, "sites": [["La", "4c", 0, 0.0547, 0.25], ["Ir", "4c", 0, 0.7855, 0.25], ["Al", "8f", 0, 0.327, 0.0586]], "relaxed_in": "r²SCAN", "starting_structure": "a calculated one from the Alexandria database"}, "values": {"plasma_frequency_eV": 3.72, "rms_fermi_velocity_1e5_m_per_s": 3.95, "resistivity_times_mean_free_path_1e-16_ohm_m2": 15.6, "lowest_plasma_frequency_eV": 3.21, "highest_plasma_frequency_eV": 4.06, "resistivity_times_mean_free_path_along_best_axis_1e-16_ohm_m2": 13.9, "resistivity_times_mean_free_path_along_worst_axis_1e-16_ohm_m2": 18.1}, "ground_state": {"method": "r²SCAN", "program": "dft", "energy_above_hull_meV_per_atom": 0, "magnetic_order": "none"}, "notes_on_the_results": {"notes": ["The plasma frequency is 4.06 eV along a, 3.86 along c and 3.21 along b, with a root mean square of 3.72. On their own k-mesh, these sums have 0.71 states per eV and atom at the Fermi level.", "The resistivity times λ is 13.9 × 10⁻¹⁶ Ω m² along a, 15.4 along c and 18.1 along b, with a harmonic mean of 15.6."]}, "run_times": {"this_property": ["r²SCAN single point with band energies (8 atoms, 300 k-points, bands at 102 k-points): 23 s on 4 vCPUs (AMD EPYC).", "r²SCAN single point with band energies, 9 runs (8 atoms, 300 k-points): from 11 s (bands at 228 k-points) to 39 s (bands at 1,930 k-points) on 16 vCPUs (AMD EPYC), summing to 2.9 min.", "BoltzTraP2, band interpolation and Boltzmann transport, 4 runs (8 atoms, 5 bands): from 4 s (102 irreducible k-points) to 12 s (1,446 irreducible k-points) on 4 vCPUs (Intel Xeon), summing to 26 s.", "BoltzTraP2, band interpolation and Boltzmann transport (8 atoms, 5 bands, 3,860 irreducible k-points): 47 s on 32 vCPUs (AMD EPYC).", "Together these used 74 vCPU-minutes."]}}